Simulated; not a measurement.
{"subject": "Diffusion of one Nb adatom on Nb(110)", "series": ["Adatoms on Nb(110), in which the adatom changes", "Nb adatoms on metals' bcc (110) faces, in which the substrate's metal changes", "Metals' own adatoms on metals' bcc (110) faces, in which the metal changes"], "substrate": "The cell has Nb₆₄ and one adatom, in 11.41 × 11.41 Å at 109°, and is 22.5 Å high. It was cut from the bcc crystal (a = 3.294 Å in r²SCAN+rVV10), with close-packed rows along x, and its lowest 32 atoms are held. The clean slab was relaxed in each semilocal method, also from one random shake, which found nothing lower by over 0.02 eV. No other reconstruction was tried, whatever the real face does.", "method": {"r²SCAN+rVV10": "Plane-wave PAW in the DFT code, with a cutoff of 450 eV (the middle of a smooth one), 3 × 3 k-points centred on Γ, Gaussian smearing of 0.15 eV extrapolated to zero, and a dipole correction. Spin is collinear, with a free moment. Each site and saddle is converged to 0.03 eV/Å on DFT's own forces, and each saddle's DFT curvature along its path is negative or nearly zero, unless a doubt says otherwise. Forces had an SCF tolerance of 1e-6 eV an atom, which is looser than the default. Each energy had the default, and the program's search for lower electronic states.", "PBEsol": "Converged in the same way at its own lattice constant (-0.7%), with a cutoff of 420 eV. Its points began at r²SCAN+rVV10's, and it had no search of its own for other sites or paths.", "RPBE": "Converged in the same way at its own lattice constant (+1.1%), with a cutoff of 420 eV. Its points began at r²SCAN+rVV10's, and it had no search of its own for other sites or paths.", "search": "The learned potential PET-MAD-S v1.6.0 and then PET-OMat-S v1.0.0, corrected to this case's 12 r²SCAN+rVV10 points, proposed the structures. From 6 unlike places it found 1 site and traced 2 paths between sites, and 1 exchange with one surface atom, of which DFT followed the lowest if it came within about 0.6 eV of the hops. Every energy here is DFT's, but which sites a saddle joins, and the stability of each point in other directions, rest on that corrected potential.", "left_out": "The energies have no zero-point or thermal part, and no spin–orbit coupling. The cell is neutral, and the surface has no defects but those named."}, "known_errors": ["Against 87 measured barriers on flat faces, mostly of metals, r²SCAN+rVV10's median error is 26% (0.08 eV), more often too high than too low, which misses our mark of 20%. Between cases that share an adatom or a substrate and differ by over 0.1 eV, it has the right order in 169 of 186 pairs, with a mean error of 47% of the mean difference. The measurements have errors too, and those of different laboratories sometimes differ severalfold. On the 67 that all three have, the median errors are 25% in r²SCAN+rVV10, 26% in PBEsol and 19% in RPBE.", "Against 26 measured adsorption energies of metal atoms, nearly all on metals, r²SCAN+rVV10's median error is 26% (0.53 eV; always guessing the measured median gives 15%), and it binds too strongly in 21. That misses our mark of 10%.", "A harder search from other starts, begun on another potential, was made for 24 random cases of this sort. It changed none of 31 barriers by over 0.03 eV, and 2 more had a value in only one of the searches. Rearranged structures are only met by chance, and it met one over 0.1 eV below the usual search's lowest in 1 of those cases. In one its lowest site was 1.6 eV (20%) higher.", "In 15 random cases on flat metals, two more layers with a finer k-mesh and more vacuum changed barriers by a mean of 0.01 eV (2% of their mean size) and at most 0.03 eV, and adsorption energies by a mean of 0.04 eV (1% or less of their mean size) and at most 0.14 eV. In 1 case the larger cell gave no barrier. In one more the two cells' lowest sites were unlike structures, 2.8 eV apart.", "In 11 random cases on flat metals, a wider cell changed barriers by a mean of 0.01 eV (3% of their mean size) and at most 0.07 eV, and adsorption energies by a mean of 0.04 eV (1% of their mean size) and at most 0.11 eV. In one more the two cells' lowest sites were unlike structures, 1.1 eV apart."], "meanings": "An adsorption energy is from the clean slab and the free atom, and is negative where the atom binds. A barrier for hopping is the highest saddle on the lowest route that was found from the adatom's lowest site to a copy of it, less that site's energy. A structure counts as rearranged, and not as a site, if an atom of the slab has left its place, or if the adatom lies over 2 Å below where it would touch the slab from above (by covalent radii).", "energies_eV": {"barrier for hopping, in the easiest direction": {"r²SCAN+rVV10": 0.296, "PBEsol": 0.296, "RPBE": 0.268}, "adsorption energy": {"r²SCAN+rVV10": -5.354, "PBEsol": -6.141, "RPBE": -5.054}}, "agreement_between_methods": ["The barrier for hopping spans 0.028 eV among these 3 methods, or 10% of their mean size.", "The adsorption energy spans 1.087 eV among these 3 methods, or 20% of their mean size.", "They agree on the sign of each energy that more than one of them gives."], "rates_per_second": {"about": "At 25, 100, 250 and 400 °C, for crossing one copy of that saddle from the site that its barrier counts from, by transition-state theory with no tunnelling or recrossing. Every method takes r²SCAN+rVV10's prefactors, which treat the adatom alone, on a held slab, as a quantum harmonic oscillator. The prefactors haven't been checked against measurements, and an error of 0.1 eV in a barrier changes a rate 49-fold at 25 °C and 5.6-fold at 400 °C.", "hopping, in the easiest direction": {"prefactor": "1.8e12, 1.8e12, 1.8e12, 1.8e12 (from vibrations of 1.6, 2.6 and 5.2 THz at the site, and 2.4 and 4.9 THz across the saddle)", "r²SCAN+rVV10": "1.8e7, 1.8e8, 2.5e9, 1.1e10", "PBEsol": "1.8e7, 1.8e8, 2.5e9, 1.1e10", "RPBE": "5.4e7, 4.4e8, 4.7e9, 1.8e10", "fastest_over_slowest": "3, 2.4, 1.9, 1.6"}}, "routes_in_r²SCAN+rVV10": {"barrier for hopping, in the easiest direction": "Routes of this height span the whole plane. On the corrected potential one of them has 1 move, of 2.9 Å, and advances by (2.9, 0.0) Å."}, "sites_and_saddles_in_r²SCAN+rVV10": {"lowest site": {"place": "a long bridge (the lattice's own site)", "nearest_neighbours_A": "2 Nb at 2.52, 1 Nb at 2.95, 1 Nb at 2.96", "height_over_the_clean_slab's_outermost_atom_A": 1.79, "most_displaced_atom_of_the_slab": "Nb, by 0.11 Å", "adatom's_Bader_charge_e": -0.1, "adatom's_Hirshfeld_moment_muB": 1.05, "cell's_moment_muB": 0.99, "change_in_the_work_function_eV": -0.41, "atoms_around_the_adatom_A": "Nb 0.00 0.00 0.00; Nb 0.96 1.36 -1.89; Nb -0.96 -1.36 -1.89; Nb -1.95 1.38 -1.73; Nb 1.96 -1.38 -1.73; Nb 0.00 0.00 -4.10"}, "saddle of the hop": {"energy_over_the_lowest_site_eV": 0.296, "place": "a short bridge", "nearest_neighbours_A": "2 Nb at 2.47", "height_over_the_clean_slab's_outermost_atom_A": 1.86, "most_displaced_atom_of_the_slab": "Nb, by 0.16 Å", "adatom's_Bader_charge_e": -0.05, "adatom's_Hirshfeld_moment_muB": 1.23, "cell's_moment_muB": 0.9, "change_in_the_work_function_eV": -0.42, "adatom's_rough_share_of_the_motion_along_the_path": 0.9, "atoms_around_the_adatom_A": "Nb 0.00 0.00 0.00; Nb -0.54 1.42 -1.95; Nb 0.53 -1.43 -1.95; Nb 2.31 1.27 -1.80; Nb -2.32 -1.27 -1.80; Nb 3.40 -1.38 -1.84; Nb -3.41 1.37 -1.83"}}, "clean_surface": {"work_function_eV": {"r²SCAN+rVV10": 4.67, "PBEsol": 4.6, "RPBE": 4.35}, "top_layer's_d_band_centre_from_the_Fermi_level_eV": {"r²SCAN+rVV10": {"Nb": 0.98}}}, "free_atom": {"moment_muB": {"r²SCAN+rVV10": 5.0, "PBEsol": 5.0, "RPBE": 5.0}, "has_fractional_occupations_in": ["PBEsol"]}, "notes_on_the_results": {"doubts": ["The methods give the adatom unlike spins at its lowest site, with 1.1 μB in r²SCAN+rVV10, 0.0 μB in PBEsol and 0.3 μB in RPBE."]}, "run_times": ["r²SCAN+rVV10 relaxation of a bulk metal in the DFT code (1 atoms): 10 s on 8 vCPUs (AMD EPYC).", "r²SCAN+rVV10 relaxation of a clean slab (64 atoms): 424 s on 16 vCPUs (AMD EPYC).", "search for sites and paths on the learned potential PET-MAD-S v1.6.0 (65 atoms): 280 s on 8 vCPUs (AMD EPYC).", "r²SCAN+rVV10 single points that steer the search in the DFT code, 4 runs (65 atoms): 148 to 310 s each on 16 vCPUs (AMD EPYC, Intel Xeon).", "search for sites and paths on the learned potential PET-OMat-S v1.0.0, corrected to the DFT points so far, 3 runs (65 atoms): 115 to 300 s each on 8 vCPUs (AMD EPYC).", "r²SCAN+rVV10 points that settle a minimum, and its search for lower states, in the DFT code (65 atoms): 673 s on 16 vCPUs (Intel Xeon).", "r²SCAN+rVV10 points that settle a saddle, and its search for lower states, in the DFT code (65 atoms): 1,240 s on 16 vCPUs (Intel Xeon).", "r²SCAN+rVV10 single point of a clean slab, with the search for lower states, in the DFT code (64 atoms): 1,320 s on 16 vCPUs (Intel Xeon).", "r²SCAN+rVV10 states of a free atom in the DFT code (1 atoms): 89 s on 8 vCPUs (AMD EPYC).", "r²SCAN+rVV10 single points for the adatom's vibrations in the DFT code, 2 runs (65 atoms): 926 to 954 s each on 16 vCPUs (Intel Xeon 6975P-C).", "PBEsol relaxation of a bulk metal in the DFT code (1 atoms): 8 s on 8 vCPUs (AMD EPYC).", "PBEsol relaxation of a clean slab, 2 runs (64 atoms): 22 to 318 s each on 16 vCPUs (AMD EPYC).", "PBEsol single point of a clean slab, with the search for lower states, in the DFT code (64 atoms): 333 s on 16 vCPUs (AMD EPYC).", "PBEsol states of a free atom in the DFT code (1 atoms): 28 s on 8 vCPUs (AMD EPYC).", "PBEsol points that settle a minimum, and its search for lower states, in the DFT code (65 atoms): 801 s on 16 vCPUs (Intel Xeon).", "PBEsol points that settle a saddle, and its search for lower states, in the DFT code (65 atoms): 487 s on 16 vCPUs (AMD EPYC).", "RPBE relaxation of a bulk metal in the DFT code (1 atoms): 8 s on 8 vCPUs (AMD EPYC).", "RPBE relaxation of a clean slab, 2 runs (64 atoms): 37 to 348 s each on 16 vCPUs (AMD EPYC).", "RPBE single point of a clean slab, with the search for lower states, in the DFT code (64 atoms): 356 s on 16 vCPUs (AMD EPYC).", "RPBE states of a free atom in the DFT code (1 atoms): 17 s on 8 vCPUs (AMD EPYC).", "RPBE points that settle a minimum, and its search for lower states, in the DFT code (65 atoms): 333 s on 16 vCPUs (AMD EPYC).", "RPBE points that settle a saddle, and its search for lower states, in the DFT code (65 atoms): 1,140 s on 16 vCPUs (AMD EPYC 9755)."]}